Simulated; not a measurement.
{"formula": "Cu2In2SiS6", "space_group": "Cc", "property": "surface energy and band edges", "of": {"face": "(2 0 -1)", "terminations": ["half a plane of S, with S at 0.15 Å beneath it as cut", "half a plane of S, with S at 0.35 Å beneath it as cut"]}, "method": {"name": "r²SCAN on a slab, with HSE06 for the band edges that are marked so", "program": "dft", "known_error": "In our tests on ten faces, ionisation energies were on average 0.4 eV off in HSE06 and 0.8 in r²SCAN, and up to 1.1 and 1.7 too low (MgO), and seven faces' affinities 0.3 and 0.4 eV off on average, and up to 0.9 and 1.2; the surface energy is untested."}, "notes": ["The band edges given are the crystal's own.", "The surface stress is rough: in our test on one face of a metal, it went from 0.8 to 1.9 N/m with the mesh and the thickness.", "The cut leaves half of one plane on each side, and a face that ends in a whole plane can have very different values.", "The cut breaks 5.1 In–S (2.48 to 2.57 Å) and 3.9 Cu–S (2.35 to 2.42 Å) bonds per nm², for the two new faces together.", "The slab's two sides differ, so its energy and stress are their means, and any pair of numbers is in the order of the terminations.", "The slab is bare and stoichiometric. A learned potential (PET-OMat) chose its cut and starting positions, from which r²SCAN relaxed it, with its middle held. A reconstruction may have been missed.", "The remaining notes are on the crystal's structure and ground state.", "r²SCAN puts Cu's and Ag's filled d levels too high, so such a compound's gap is typically 0.6 to 1.1 eV too narrow, and can close."], "caution": "Some of these results are doubtful; see the notes after them.", "structure": {"cell": {"a": 11.919, "b": 6.812, "c": 12.011, "beta": 110.34}, "sites": [["Cu", "4a", 0, 0.1156, 0], ["Cu", "4a", 0.2008, 0.2714, 0.6548], ["In", "4a", 0.0167, 0.3814, 0.3053], ["In", "4a", 0.3416, 0.0711, 0.9984], ["Si", "4a", 0.267, 0.2407, 0.2401], ["S", "4a", 0.0196, 0.2276, 0.4967], ["S", "4a", 0.1906, 0.2607, 0.0536], ["S", "4a", 0.1947, 0.0119, 0.7912], ["S", "4a", 0.2143, 0.5, 0.3048], ["S", "4a", 0.3824, 0.2496, 0.6087], ["S", "4a", 0.4546, 0.242, 0.3069]], "relaxed_in": "r²SCAN", "starting_structure": "a calculated one from the Materials Project", "slab": {"atoms": 66, "thickness_A": 17.7, "surface_cell": {"a": 6.81, "b": 11.9, "gamma": 73.4}}}, "values": {"mean_surface_energy_J_per_m2": 0.61, "ionisation_energy_eV": [5.77, 6.07], "electron_affinity_eV": [4.99, 5.3], "ionisation_energy_hse06_eV": [6.38, 6.66], "electron_affinity_hse06_eV": [4.69, 4.97], "work_function_eV": [5.71, 6.01], "mean_tensile_surface_stress_averaged_over_directions_N_per_m": 0.1, "outer_atoms_move_out_from_slab_middle_A": [{"S": 0.06}, {"S": -0.33}]}, "ground_state": {"method": "r²SCAN", "program": "dft", "energy_above_hull_meV_per_atom": 47, "magnetic_order": "none"}, "notes_on_the_results": {"notes": ["The slab has no gap, because its faces have states of their own or charge passes between them. Moments or a larger reconstruction could open a gap and lower the energy.", "HSE06 was run on a mesh that is coarse for a slab with no gap, so its band edges are less sure.", "Another cut of this face, which the learned potential puts about as low or lower, wasn't calculated to the end or failed a check."]}, "run_times": {"this_property": ["The learned potential PET-OMat, first guess at the structure, which DFT may not use (22 atoms): 9 s on 4 vCPUs (AMD EPYC).", "The learned potential PET-OMat, screening and relaxations of candidate slabs, 5 runs (at most 128 atoms): from 64 s (1 face) to 7.8 min (14 faces) on 16 vCPUs, summing to 17 min.", "r²SCAN single point, 37 runs: from 17 s (44 atoms, 6 k-points, cell with vacuum) to 7.4 min (132 atoms, 20 k-points, cell with vacuum) on 16 vCPUs, summing to 77 min.", "r²SCAN relaxation in a fixed cell, 8 runs (cell with vacuum): from 48 s (44 atoms, 8 k-points, 6 steps) to 8.6 min (88 atoms, 24 k-points, 10 steps) on 16 vCPUs (AMD EPYC), summing to 25 min.", "r²SCAN single point with band energies, 2 runs (bands at 17 k-points, cell with vacuum): 2.4 min (66 atoms, 15 k-points) and 6.8 min (88 atoms, 40 k-points) on 16 vCPUs (AMD EPYC).", "r²SCAN single point with band energies, 2 runs (22 atoms, bands at 1 k-point): 25 s (32 k-points) and 36 s (50 k-points) on 4 vCPUs (AMD EPYC).", "HSE06 single point (22 atoms, 32 k-points): 23 s on 32 vCPUs (AMD EPYC).", "HSE06 single point (44 atoms, 6 k-points, cell with vacuum): 2.6 min on 16 vCPUs (AMD EPYC).", "Together these used 35 vCPU-hours.", "These runs were for 9 cuts of its faces together."]}}